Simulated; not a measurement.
{"formula": "La2Ga2Al", "space_group": "C2/m", "property": "electric field gradients and quadrupole couplings", "method": {"name": "r²SCAN", "program": "dft", "known_error": "In our tests on 74 crystals, none a known magnet or with a U, 83 quadrupole couplings lay typically 10% from the measured ones, but small ones can be far off, and in four salts with nearly degenerate d orbitals Fe's Mössbauer splittings were mostly 1.6 to 3 times too large."}, "notes": ["The gradients are for atoms at rest. Vzz is the tensor's principal value of largest size. A coupling is the size of eQVzz/h, for the isotope's tabulated quadrupole moment Q (Stone, IAEA, INDC(NDS)-0833, 2021). A site's number counts its element's sites in the structure's order.", "The gradients are those of the magnetic state, whose order, uneven filling of the orbitals or slight distortion can give a site a gradient or an asymmetry that the structure's symmetry forbids. Where it makes a site's atoms differ, the largest is given. An NQR line leaves out the hyperfine field of that order, which would split it.", "The remaining notes are on the crystal's structure and ground state.", "r²SCAN can give a metal moments that are too large, or that the real one lacks, and can choose the wrong order."], "caution": "Some of these results are doubtful; see the notes after them.", "structure": {"cell": {"a": 11.643, "b": 4.5, "c": 10.906, "beta": 118.04}, "sites": [["La", "4i", 0.0002, 0, 0.1682], ["La", "4i", 0.1852, 0, 0.6006], ["Ga", "4i", 0.343, 0, 0.9373], ["Ga", "4i", 0.4864, 0, 0.6148], ["Al", "4i", 0.2892, 0, 0.1537]], "relaxed_in": "r²SCAN", "starting_structure": "a calculated one from the Alexandria database"}, "values": {"sites": {"La1": {"Vzz_1e21_V_per_m2": 6.3, "asymmetry": 0.75, "isotope": "139La", "quadrupole_coupling_size_MHz": 31.4, "highest_NQR_line_MHz": 6.32}, "La2": {"Vzz_1e21_V_per_m2": -2.81, "asymmetry": 0.1, "isotope": "139La", "quadrupole_coupling_size_MHz": 14.0, "highest_NQR_line_MHz": 3.0}, "Ga1": {"Vzz_1e21_V_per_m2": 5.58, "asymmetry": 0.51, "isotope": "69Ga", "quadrupole_coupling_size_MHz": 23.1, "highest_NQR_line_MHz": 12.0}, "Ga2": {"Vzz_1e21_V_per_m2": -3.66, "asymmetry": 0.76, "isotope": "69Ga", "quadrupole_coupling_size_MHz": 15.2, "highest_NQR_line_MHz": 8.27}, "Al": {"Vzz_1e21_V_per_m2": 0.55, "asymmetry": 0.76, "Vzz_axis": "at 50° to its shortest bond (to Ga)", "isotope": "27Al", "quadrupole_coupling_size_MHz": 1.95, "highest_NQR_line_MHz": 0.536}}}, "ground_state": {"method": "r²SCAN", "program": "dft", "energy_above_hull_meV_per_atom": 27, "magnetic_order": "antiferromagnetic"}, "notes_on_the_results": {"notes": ["By Löwdin's projections, Al's p orbital along the axis of Vzz holds 0.69 electrons, and the two across it 0.72 each on average. These counts move charge from anions to cations, so they compare only between sites with like neighbours, and to about 0.03 electron. In our tests an imbalance of under 0.2 electron followed the gradient poorly.", "At La1, La2, Ga1 and Ga2, a coarser mesh of k-points may change the gradient by up to a quarter, or by 0.04 × 10²¹ V/m² where it is small."]}, "run_times": {"this_property": ["r²SCAN single point with electric field gradients, 2 runs (20 atoms, spin-polarised): 68 s (225 k-points) and 2.0 min (405 k-points) on 16 vCPUs (AMD EPYC).", "r²SCAN single point (20 atoms, 225 k-points, spin-polarised): 1.8 min on 16 vCPUs (AMD EPYC).", "Together these used 79 vCPU-minutes."]}}